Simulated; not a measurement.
{"formula": "LaAlO3", "space_group": "R-3c", "property": "vacancy", "of": {"defect": "O vacancy", "charge": 0}, "method": {"name": "r²SCAN supercell, relaxed in a fixed cell", "program": "dft", "known_error": "In 25 pure metals the vacancy's energy was 0.3 eV from the measured one on average and up to 1.1 eV off, and O's in twelve oxides 0.8 eV and up to 1.9; no alloy or metallic compound was checked, and of magnetic compounds only two oxides, whose O vacancies were 0.3 and 0.9 eV too high."}, "notes": ["It is in a supercell of 80 atoms that repeats every 10.7 Å.", "In the compound the chemical potential of O is at most its element's, and wherever it is lower, the vacancy costs less by as much.", "Only the neutral defect was calculated, though in a crystal with a gap a charged one may cost less.", "The remaining notes are on the crystal's structure and ground state.", "The gap in r²SCAN is typically 20 to 30% too narrow, by our tests."], "values": {"formation_energy_with_its_atom_put_in_its_element_eV": 6.71, "the_same_with_no_atom_moved_eV": 6.75, "element_as": "O₂ molecules", "change_of_net_moment_muB": 0.0}, "structure": {"cell": {"a": 5.368, "c": 13.11}, "sites": [["La", "6a", 0, 0, 0.25], ["Al", "6b", 0, 0, 0], ["O", "18e", 0.4704, 0, 0.25]], "relaxed_in": "r²SCAN", "starting_structure": "a measured one from the Crystallography Open Database"}, "ground_state": {"method": "r²SCAN", "program": "dft", "energy_above_hull_meV_per_atom": 0, "magnetic_order": "none"}, "notes_on_the_results": {"notes": ["Relaxing moves the nearest atoms: 2 Al by 0.02 Å outwards on average.", "The crystal's gap in r²SCAN is 4.38 eV, and the vacancy leaves 2.0 electrons in it, about 2.7 eV above the valence band.", "A learned potential (PET-OMat) gave DFT its first guess, and found no other low minimum by pushing the atoms around this vacancy."]}, "run_times": {"this_property": ["The learned potential PET-OMat, relaxations of a supercell with a vacancy (79 atoms, 1 defect position): 62 s on 16 vCPUs (Intel Xeon).", "r²SCAN relaxation in a fixed cell, 2 runs (9 k-points): 46 s (80 atoms, 4 steps) and 1.7 min (79 atoms, 6 steps) on 16 vCPUs (AMD EPYC).", "r²SCAN single point, 5 runs: from 19 s (79 atoms, 9 k-points) to 48 s (79 atoms, 9 k-points, spin-polarised) on 16 vCPUs (AMD EPYC), summing to 2.6 min.", "r²SCAN single point, 2 runs (10 atoms): 3 s (128 k-points) and 3 s (72 k-points) on 4 vCPUs (AMD EPYC).", "Together these used 98 vCPU-minutes.", "Its runs, timed or not, include those on the perfect crystal, but not any shared ones behind its element's energy."]}}